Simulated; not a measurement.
{"formula": "Ta2VO6", "space_group": "C2/m", "property": "effective masses", "method": {"name": "r²SCAN+U without spin–orbit coupling or phonons, as the bare bands' conductivity masses, averaged over each edge's carriers at 300 K", "program": "The DFT code and BoltzTraP2 26.3.1"}, "notes": ["A carrier's mass is the harmonic mean over directions.", "The distance to the next band is the least at one k-point, among the states within 0.1 eV of the edge.", "The moments are held in their order, which a real crystal may have lost at 300 K. Another order, even of nearly the same energy, can halve or double a heavy mass.", "Values are capped at 50 mₑ. A heavier mass is only rough, and the interpolation's noise can make it far too light.", "These masses can depend strongly on the U, and with the same U two codes differed by a quarter in one of our tests. Real carriers in such a crystal may hop as small polarons, which are left out.", "The remaining notes are on the crystal's structure and ground state.", "In our tests on oxides, the gap in r²SCAN with a U missed measured ones by 0.5 eV on average, and was about as often too wide as too narrow.", "r²SCAN+U can choose the wrong magnetic order, or give one to a crystal that really has none."], "caution": "Some of these results are doubtful; see the notes after them.", "structure": {"cell": {"a": 9.879, "b": 3.739, "c": 6.822, "beta": 116.26}, "sites": [["Ta", "4i", 0.1814, 0, 0.6399], ["V", "2a", 0, 0, 0], ["O", "4i", 0.0158, 0, 0.7009], ["O", "4i", 0.3032, 0, 0.4352], ["O", "4i", 0.3497, 0, 0.9013]], "relaxed_in": "r²SCAN+U (U = 1 eV on V)", "starting_structure": "a calculated one from the Open Quantum Materials Database"}, "values": {"electron_mass_mₑ": 1.4, "electron_masses_by_direction_mₑ": {"along b": 0.64, "normal to the bc plane": 2.3, "along c": 6.3}, "electron_density_of_states_mass_mₑ": 2.0, "effective_density_of_conduction_states_at_300_K_per_cm3": 7.1e+19, "distance_to_the_next_conduction_band_of_its_spin_eV": 0.13, "hole_mass_mₑ": 22, "hole_masses_by_direction_mₑ": {"along b": 8.0, "at 12° from [10−1]": "over 50", "at 11° from [101]": "over 50"}, "hole_density_of_states_mass_mₑ": 24, "effective_density_of_valence_states_at_300_K_per_cm3": 3e+21, "distance_to_the_next_valence_band_of_its_spin_eV": 0.0}, "ground_state": {"method": "r²SCAN+U", "program": "dft", "energy_above_hull_meV_per_atom": 91, "magnetic_order": "antiferromagnetic"}, "notes_on_the_results": {"notes": ["Holes: 7.98 mₑ along b, 160 at 12° from [10−1] and 290 at 11° from [101], with a harmonic mean of 22.2. Their density-of-states mass, with all bands and valleys, is 24.3 mₑ. At the edge's own wavevector, the next band of its spin lies 0.24 eV lower. Among the states within 0.1 eV of the edge, that vertical distance falls to zero.", "The magnetic cell is twice as large as the crystal's primitive cell. That folds the bands, so the next band can be the same one, brought from another wavevector.", "The remaining notes are on the crystal's structure and ground state.", "The crystal lies 91 meV per atom above another structure of this formula, a measured one (COD 1001151) in space group P4_2/mnm."], "on_the_method": {"known_error": "We have no test on magnets or on bands as narrow as its holes', whose masses depend strongly on the functional and the U, and whose real carriers often hop as small polarons."}}, "run_times": {"this_property": ["r²SCAN+U single point with band energies, 6 runs (18 atoms, 200 k-points, spin-polarised): from 15 s (bands at 1 k-point) to 61 s (bands at 320 k-points) on 16 vCPUs (AMD EPYC), summing to 3.6 min.", "BoltzTraP2, band interpolation and Boltzmann transport (18 atoms, 14 bands, 596 irreducible k-points): 13 s on 4 vCPUs (Intel Xeon).", "Together these used 59 vCPU-minutes."]}}